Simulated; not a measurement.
{"formula": "BaMg2Bi2", "space_group": "I4/mmm", "property": "relaxed structure and formation energy", "method": {"name": "r²SCAN+rVV10", "program": "dft"}, "notes": ["A learned potential took the relaxation's first steps, and DFT finished it. No distortion of lower symmetry was looked for, except any that an order of spins or orbitals brings, so the crystal may be unstable against one.", "The values with spin–orbit coupling rest on a further run, with no atom moved. All the others leave it out. In our tests on four compounds of Pb, formation energies lay 0.12 eV per atom below measured enthalpies on average without the coupling, and 0.03 below with it.", "The hull is built from a list of measured and predicted phases of these elements, in the same method. Most of those were relaxed by a learned potential and then loosely by DFT, which in a few left the potential's cell as it was.", "Without spin–orbit coupling, which lowers free atoms of Tl, Pb, Bi and Po, the cohesive energy is too high.", "The formation energy is relative to bcc Ba, hcp Mg and rhombohedral Bi.", "Its two gaps alone don't show whether spin–orbit coupling has inverted the bands.", "Without spin–orbit coupling, the gap in r²SCAN+rVV10 of a compound of Pb, Bi or Po can be far wider than the real one, as it is in PbTe and Bi₂Te₃.", "With spin–orbit coupling a gap in r²SCAN+rVV10 is usually too narrow, unless the bands are inverted, so it needn't be nearer the real one than the gap without."], "caution": "Some of these results are doubtful; see the notes after them.", "structure": {"cell": {"a": 4.625, "c": 14.981}, "sites": [["Ba", "2a", 0, 0, 0], ["Mg", "4d", 0, 0.5, 0.25], ["Bi", "4e", 0, 0, 0.372]], "relaxed_in": "r²SCAN+rVV10", "before_relaxation": {"source": "a calculated one from the Alexandria database", "space_group": "I4/mmm", "cell": {"a": 4.693, "c": 15.116}, "sites": [["Ba", "2a", 0, 0, 0], ["Mg", "4d", 0, 0.5, 0.25], ["Bi", "4e", 0, 0, 0.3737]]}}, "values": {"formation_energy_eV_per_atom": -0.771, "energy_above_hull_meV_per_atom": 21, "cohesive_energy_eV_per_atom": 2.96, "band_gap_eV": 0.46, "gap_is_direct": false, "least_direct_gap_eV": 0.64, "density_g_per_cm3": 6.26, "volume_Å3_per_atom": 32.05, "magnetic_order": "none", "formation_energy_with_spin_orbit_eV_per_atom": -0.744, "band_gap_with_spin_orbit_eV": 0.07, "least_direct_gap_with_spin_orbit_eV": 0.25, "dimensions_of_bonding": 3, "is_polar": false, "nearest_neighbours_Å": {"Mg–Bi": 2.95, "Ba–Bi": 3.79}, "neighbours": {"Ba": "8 Bi at 3.79 Å [cube]", "Mg": "4 Bi at 2.95 Å and 4 Mg at 3.27 Å", "Bi": "4 Mg at 2.95 Å and 4 Ba at 3.79 Å"}, "shortest_distances_of_other_pairs_Å": {"Bi–Bi": 3.84}, "lowest_mixture_of_other_formulas": [{"formula": "Ba2Mg2Bi3", "space_group": "C2/m", "share_of_atoms": 0.7, "formation_energy_eV_per_atom": -0.88, "structure_is_from": "Alexandria"}, {"formula": "Mg3Bi2", "space_group": "P-3m1", "share_of_atoms": 0.25, "formation_energy_eV_per_atom": -0.31, "structure_is_from": "the Materials Project"}, {"formula": "Mg", "share_of_atoms": 0.05}], "energy_above_that_mixture_meV_per_atom": -77}, "measured": ["Measured on BaMg2Bi2 (Al2CaSi2 type, P-3m1): density 5.95 g/cm³ (X-ray density).", "Measured on BaMg2Bi2 (P-3m1): volume 33.63 Å³/atom (diffraction)."], "notes_on_the_results": {"notes": ["With a gap as narrow as this crystal's, r²SCAN+rVV10 can put the wrong valley lowest, as it does in Ge.", "The crystal lies 21 meV per atom above another structure of this formula, a measured one (COD 7221204) in space group P-3m1. That structure has a formation energy of −0.792 eV per atom and 33.8 Å³ per atom, and is listed with 5 atoms in its primitive cell. On its own mesh of k-points, that structure's gap is 1.1 eV in r²SCAN+rVV10.", "No moments survive from a start with parallel spins.", "The band gap is indirect, from Γ to the zone-boundary point k = (0, 0, 1). The least direct gap lies at Γ. Here k is in the reciprocal axes of the conventional cell."], "on_the_method": {"known_error": "On compounds with a large volume per atom in our tests, it missed measured formation enthalpies by 0.06 eV per atom and volumes by 1.7% on average. Its competing phases and elements may have used any of our builds. Put on one zero, their energies agreed within 0.13 meV per atom in nine of ten, but about one magnetic run in fifty ended in another state."}}, "run_times": {"relaxation_and_ground_state": ["The learned potential PET-MAD, first guess at the structure, which DFT may not use (5 atoms): 13 s on 4 vCPUs (AMD EPYC).", "r²SCAN+rVV10 single point, 3 runs (5 atoms): from 5 s (72 k-points) to 9 s (243 k-points) on 4 vCPUs (AMD EPYC), summing to 22 s.", "r²SCAN+rVV10 relaxation (5 atoms, 147 k-points, 5 steps): 15 s on 4 vCPUs (AMD EPYC).", "r²SCAN+rVV10 single point with band energies, 4 runs (5 atoms, 147 k-points): from 6 s (bands at 5 k-points) to 17 s (bands at 88 k-points) on 4 vCPUs (AMD EPYC), summing to 38 s.", "r²SCAN+rVV10+SOC single point with band energies (5 atoms, 72 k-points, bands at 8 k-points): 13 s on 4 vCPUs (AMD EPYC).", "r²SCAN+rVV10+SOC single point with band energies (5 atoms, 72 k-points, with a search for the band edges over many further k-points): 6 s on 16 vCPUs (AMD EPYC).", "Together these used 8.3 vCPU-minutes."]}}